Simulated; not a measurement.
{"material": "amorphous Ti₀.₉Y₀.₁O₁.₉₅ on 4H-SiC", "family": "amorphous insulators on GaN and silicon carbide", "design": {"channel": "4H-SiC", "host": "Ti", "guest": "Y", "share": 0.1, "nitrogen": 0}, "what": "one periodic stack of amorphous Ti₀.₉Y₀.₁O₁.₉₅ and 4H-SiC(0001), with two interfaces", "formula": "Ti32Y4C120H24O82Si120", "method": "Quenched from the melt with the learned potential PET-MAD, and partly relaxed in r²SCAN with the channel's inner planes held. The barriers use this stack's line-up, HSE06 edges for the channel, and dielectric-dependent PBE0 edges for the vibrating glass. The channel is two mirrored halves, whose backs are capped with hydrogen and face each other across a gap.", "check_against_measurements": {"summary": "Barriers for holes were compared with 18 photoemission values from three groups, mostly of simple oxides on GaN. A change of insulator within one group's values was 0.63 eV off, against 1.03 eV for predicting no change, but among the metal oxides alone it was hardly better than predicting no change. Barriers for electrons failed the same check (1.6 eV off, no better than no change), and oxynitrides, the interface's own dipole and the other properties are unchecked.", "properties": {"barrier for holes": {"bar": "missed, with an error in a change of 0.63 eV, where 0.5 was allowed and predicting no change gives 1.03", "least_change_taken_as_resolved": "0.65 eV"}}, "failed": {"barrier for electrons": "an error in a change of 1.63 eV, against a bar of 0.50 and 1.60 for predicting no change"}}, "known_limit": "Against 12 measured cases on GaN and SiC, ten of this method's conduction edges were within about 0.8 eV, as often high as low. MgO's was about 3 eV too low, and that of an oxide of Al and Ti 1.5 eV too high. So a change in the barrier for electrons between insulators was no better than predicting none.", "caveats": ["By our own rule, a cell is partly crystallised if its cations' strongest Bragg peak is over half a perfect crystal's. Glassy ones have 0.15 to 0.4 of it, and some lie between.", "The hybrid's gaps of these glasses can miss those of real films by about 2 eV either way. Silica's is 9.9 eV against a measured 8.9 (Afanas'ev and Stesmans, 2000), and MgO's barriers on GaN are 2.3 eV for holes and 0.1 for electrons, against a measured 1.2 and 2.8 (Supardan and colleagues, 2019)."], "quench_ps": 13.8, "partly_crystallised": false, "strongest_bragg_peak_of_the_cations": 0.324, "barriers_ev": {"electrons": -0.338, "holes": 1.86}, "r2scan_gap_at_one_k_point_ev": 1.692, "largest_force_left_ev_angstrom": 0.069, "structure_from_learned_potential": {"lattice_angstrom": [[9.228, 5.328, 0.0], [-9.228, 5.328, 0.0], [0.0, 0.0, 45.235]], "sites_fractional": [["Si", 0.9967, 0.5015, 0.6065], ["Si", 0.1656, 0.837, 0.6059], ["Si", 0.0018, 0.0124, 0.6075], ["Si", 0.1651, 0.3399, 0.6061], ["Si", 0.3355, 0.6689, 0.6066], ["Si", 0.3307, 0.1666, 0.6047], ["Si", 0.4955, 0.4981, 0.6056], ["Si", 0.6663, 0.8363, 0.6046], ["Si", 0.4949, 0.9974, 0.606], ["Si", 0.6593, 0.3337, 0.6066], ["Si", 0.8355, 0.6697, 0.6054], ["Si", 0.8296, 0.1735, 0.6059], ["C", 0.1657, 0.6682, 0.5931], ["C", 0.3312, 0.0002, 0.5915], ["C", 0.1669, 0.173, 0.592], ["C", 0.3322, 0.5028, 0.5917], ["C", 0.4984, 0.8342, 0.5913], ["C", 0.4967, 0.3339, 0.5911], ["C", 0.6655, 0.6666, 0.5926], ["C", 0.8334, 0.0062, 0.5926], ["C", 0.6608, 0.167, 0.5924], ["C", 0.83, 0.4992, 0.5921], ["C", 0.0004, 0.8414, 0.5926], ["C", 0.9981, 0.3369, 0.5918], ["Si", 0.1665, 0.6667, 0.5508], ["Si", 0.333, 0.9998, 0.5501], ["Si", 0.1666, 0.1678, 0.5504], ["Si", 0.333, 0.5004, 0.5502], ["Si", 0.4993, 0.8333, 0.5501], ["Si", 0.4996, 0.3334, 0.55], ["Si", 0.6663, 0.6662, 0.5505], ["Si", 0.8338, 0.0015, 0.5506], ["Si", 0.6654, 0.1666, 0.5505], ["Si", 0.8326, 0.4994, 0.5504], ["Si", 0.0003, 0.8354, 0.5506], ["Si", 0.9997, 0.334, 0.5503], ["C", 0.1667, 0.5, 0.5364], ["C", 0.3333, 0.8333, 0.5364], ["C", 0.1667, 1.0, 0.5364], ["C", 0.3333, 0.3333, 0.5364], ["C", 0.5, 0.6667, 0.5364], ["C", 0.5, 0.1667, 0.5364], ["C", 0.6667, 0.5, 0.5364], ["C", 0.8333, 0.8333, 0.5364], ["C", 0.6667, 1.0, 0.5364], ["C", 0.8333, 0.3333, 0.5364], ["C", 0.0, 0.6667, 0.5364], ["C", 0.0, 0.1667, 0.5364], ["Si", 0.1667, 0.5, 0.4945], ["Si", 0.3333, 0.8333, 0.4945], ["Si", 0.1667, 1.0, 0.4945], ["Si", 0.3333, 0.3333, 0.4945], ["Si", 0.5, 0.6667, 0.4945], ["Si", 0.5, 0.1667, 0.4945], ["Si", 0.6667, 0.5, 0.4945], ["Si", 0.8333, 0.8333, 0.4945], ["Si", 0.6667, 1.0, 0.4945], ["Si", 0.8333, 0.3333, 0.4945], ["Si", 0.0, 0.6667, 0.4945], ["Si", 0.0, 0.1667, 0.4945], ["C", 0.1667, 0.6667, 0.4806], ["C", 0.3333, 0.0, 0.4806], ["C", 0.1667, 0.1667, 0.4806], ["C", 0.3333, 0.5, 0.4806], ["C", 0.5, 0.8333, 0.4806], ["C", 0.5, 0.3333, 0.4806], ["C", 0.6667, 0.6667, 0.4806], ["C", 0.8333, 0.0, 0.4806], ["C", 0.6667, 0.1667, 0.4806], ["C", 0.8333, 0.5, 0.4806], ["C", 0.0, 0.8333, 0.4806], ["C", 0.0, 0.3333, 0.4806], ["Si", 0.1667, 0.6667, 0.4388], ["Si", 0.3333, 0.0, 0.4388], ["Si", 0.1667, 0.1667, 0.4388], ["Si", 0.3333, 0.5, 0.4388], ["Si", 0.5, 0.8333, 0.4388], ["Si", 0.5, 0.3333, 0.4388], ["Si", 0.6667, 0.6667, 0.4388], ["Si", 0.8333, 0.0, 0.4388], ["Si", 0.6667, 0.1667, 0.4388], ["Si", 0.8333, 0.5, 0.4388], ["Si", 0.0, 0.8333, 0.4388], ["Si", 0.0, 0.3333, 0.4388], ["C", 1.0, 0.5, 0.425], ["C", 0.1667, 0.8333, 0.425], ["C", 0.0, 0.0, 0.425], ["C", 0.1667, 0.3333, 0.425], ["C", 0.3333, 0.6667, 0.425], ["C", 0.3333, 0.1667, 0.425], ["C", 0.5, 0.5, 0.425], ["C", 0.6667, 0.8333, 0.425], ["C", 0.5, 1.0, 0.425], ["C", 0.6667, 0.3333, 0.425], ["C", 0.8333, 0.6667, 0.425], ["C", 0.8333, 0.1667, 0.425], ["Si", 1.0, 0.5, 0.3832], ["Si", 0.1667, 0.8333, 0.3832], ["Si", 0.0, 0.0, 0.3832], ["Si", 0.1667, 0.3333, 0.3832], ["Si", 0.3333, 0.6667, 0.3832], ["Si", 0.3333, 0.1667, 0.3832], ["Si", 0.5, 0.5, 0.3832], ["Si", 0.6667, 0.8333, 0.3832], ["Si", 0.5, 1.0, 0.3832], ["Si", 0.6667, 0.3333, 0.3832], ["Si", 0.8333, 0.6667, 0.3832], ["Si", 0.8333, 0.1667, 0.3832], ["C", 0.1667, 0.6667, 0.3692], ["C", 0.3333, 0.0, 0.3692], ["C", 0.1667, 0.1667, 0.3692], ["C", 0.3333, 0.5, 0.3692], ["C", 0.5, 0.8333, 0.3692], ["C", 0.5, 0.3333, 0.3692], ["C", 0.6667, 0.6667, 0.3692], ["C", 0.8333, 0.0, 0.3692], ["C", 0.6667, 0.1667, 0.3692], ["C", 0.8333, 0.5, 0.3692], ["C", 0.0, 0.8333, 0.3692], ["C", 0.0, 0.3333, 0.3692], ["H", 0.1667, 0.6667, 0.3456], ["H", 0.3333, 0.0, 0.3456], ["H", 0.1667, 0.1667, 0.3456], ["H", 0.3333, 0.5, 0.3456], ["H", 0.5, 0.8333, 0.3456], ["H", 0.5, 0.3333, 0.3456], ["H", 0.6667, 0.6667, 0.3456], ["H", 0.8333, 0.0, 0.3456], ["H", 0.6667, 0.1667, 0.3456], ["H", 0.8333, 0.5, 0.3456], ["H", 0.0, 0.8333, 0.3456], ["H", 0.0, 0.3333, 0.3456], ["Si", 0.999, 0.5046, 1.0], ["Si", 0.1705, 0.8354, 0.9994], ["Si", 0.9997, 0.0044, 0.9999], ["Si", 0.168, 0.3345, 0.9999], ["Si", 0.3303, 0.6654, 0.9991], ["Si", 0.3297, 0.166, 0.0006], ["Si", 0.5021, 0.5079, 0.9995], ["Si", 0.6687, 0.8362, 0.0005], ["Si", 0.5013, 0.0067, 0.0003], ["Si", 0.6684, 0.3355, 0.001], ["Si", 0.8311, 0.6684, 0.0007], ["Si", 0.8313, 0.1684, 1.0], ["C", 0.1659, 0.6684, 0.014], ["C", 0.3333, 0.0017, 0.0144], ["C", 0.1657, 0.168, 0.0146], ["C", 0.3333, 0.5012, 0.0138], ["C", 0.4994, 0.8357, 0.0125], ["C", 0.4993, 0.336, 0.0125], ["C", 0.6675, 0.6704, 0.0149], ["C", 0.8337, 0.0034, 0.0142], ["C", 0.6675, 0.1694, 0.0148], ["C", 0.833, 0.5029, 0.0146], ["C", 0.0015, 0.8362, 0.0125], ["C", 1.0, 0.3362, 0.0127], ["Si", 0.1665, 0.667, 0.0555], ["Si", 0.3331, 1.0, 0.0558], ["Si", 0.1665, 0.1668, 0.0559], ["Si", 0.3333, 0.5002, 0.0554], ["Si", 0.4997, 0.8336, 0.0551], ["Si", 0.4997, 0.3339, 0.0552], ["Si", 0.6667, 0.6672, 0.056], ["Si", 0.8335, 0.0007, 0.0557], ["Si", 0.6669, 0.1669, 0.056], ["Si", 0.8334, 0.5005, 0.0559], ["Si", 0.0005, 0.8339, 0.0551], ["Si", 0.0001, 0.3339, 0.0552], ["C", 0.1667, 0.5, 0.0695], ["C", 0.3333, 0.8333, 0.0695], ["C", 0.1667, 1.0, 0.0695], ["C", 0.3333, 0.3333, 0.0695], ["C", 0.5, 0.6667, 0.0695], ["C", 0.5, 0.1667, 0.0695], ["C", 0.6667, 0.5, 0.0695], ["C", 0.8333, 0.8333, 0.0695], ["C", 0.6667, 1.0, 0.0695], ["C", 0.8333, 0.3333, 0.0695], ["C", 0.0, 0.6667, 0.0695], ["C", 0.0, 0.1667, 0.0695], ["Si", 0.1667, 0.5, 0.1113], ["Si", 0.3333, 0.8333, 0.1113], ["Si", 0.1667, 1.0, 0.1113], ["Si", 0.3333, 0.3333, 0.1113], ["Si", 0.5, 0.6667, 0.1113], ["Si", 0.5, 0.1667, 0.1113], ["Si", 0.6667, 0.5, 0.1113], ["Si", 0.8333, 0.8333, 0.1113], ["Si", 0.6667, 1.0, 0.1113], ["Si", 0.8333, 0.3333, 0.1113], ["Si", 0.0, 0.6667, 0.1113], ["Si", 0.0, 0.1667, 0.1113], ["C", 0.1667, 0.6667, 0.1253], ["C", 0.3333, 0.0, 0.1253], ["C", 0.1667, 0.1667, 0.1253], ["C", 0.3333, 0.5, 0.1253], ["C", 0.5, 0.8333, 0.1253], ["C", 0.5, 0.3333, 0.1253], ["C", 0.6667, 0.6667, 0.1253], ["C", 0.8333, 0.0, 0.1253], ["C", 0.6667, 0.1667, 0.1253], ["C", 0.8333, 0.5, 0.1253], ["C", 0.0, 0.8333, 0.1253], ["C", 0.0, 0.3333, 0.1253], ["Si", 0.1667, 0.6667, 0.167], ["Si", 0.3333, 0.0, 0.167], ["Si", 0.1667, 0.1667, 0.167], ["Si", 0.3333, 0.5, 0.167], ["Si", 0.5, 0.8333, 0.167], ["Si", 0.5, 0.3333, 0.167], ["Si", 0.6667, 0.6667, 0.167], ["Si", 0.8333, 0.0, 0.167], ["Si", 0.6667, 0.1667, 0.167], ["Si", 0.8333, 0.5, 0.167], ["Si", 0.0, 0.8333, 0.167], ["Si", 0.0, 0.3333, 0.167], ["C", 1.0, 0.5, 0.1808], ["C", 0.1667, 0.8333, 0.1808], ["C", 0.0, 0.0, 0.1808], ["C", 0.1667, 0.3333, 0.1808], ["C", 0.3333, 0.6667, 0.1808], ["C", 0.3333, 0.1667, 0.1808], ["C", 0.5, 0.5, 0.1808], ["C", 0.6667, 0.8333, 0.1808], ["C", 0.5, 1.0, 0.1808], ["C", 0.6667, 0.3333, 0.1808], ["C", 0.8333, 0.6667, 0.1808], ["C", 0.8333, 0.1667, 0.1808], ["Si", 1.0, 0.5, 0.2226], ["Si", 0.1667, 0.8333, 0.2226], ["Si", 0.0, 0.0, 0.2226], ["Si", 0.1667, 0.3333, 0.2226], ["Si", 0.3333, 0.6667, 0.2226], ["Si", 0.3333, 0.1667, 0.2226], ["Si", 0.5, 0.5, 0.2226], ["Si", 0.6667, 0.8333, 0.2226], ["Si", 0.5, 1.0, 0.2226], ["Si", 0.6667, 0.3333, 0.2226], ["Si", 0.8333, 0.6667, 0.2226], ["Si", 0.8333, 0.1667, 0.2226], ["C", 0.1667, 0.6667, 0.2366], ["C", 0.3333, 0.0, 0.2366], ["C", 0.1667, 0.1667, 0.2366], ["C", 0.3333, 0.5, 0.2366], ["C", 0.5, 0.8333, 0.2366], ["C", 0.5, 0.3333, 0.2366], ["C", 0.6667, 0.6667, 0.2366], ["C", 0.8333, 0.0, 0.2366], ["C", 0.6667, 0.1667, 0.2366], ["C", 0.8333, 0.5, 0.2366], ["C", 0.0, 0.8333, 0.2366], ["C", 0.0, 0.3333, 0.2366], ["H", 0.1667, 0.6667, 0.2602], ["H", 0.3333, 0.0, 0.2602], ["H", 0.1667, 0.1667, 0.2602], ["H", 0.3333, 0.5, 0.2602], ["H", 0.5, 0.8333, 0.2602], ["H", 0.5, 0.3333, 0.2602], ["H", 0.6667, 0.6667, 0.2602], ["H", 0.8333, 0.0, 0.2602], ["H", 0.6667, 0.1667, 0.2602], ["H", 0.8333, 0.5, 0.2602], ["H", 0.0, 0.8333, 0.2602], ["H", 0.0, 0.3333, 0.2602], ["O", 0.8274, 0.2041, 0.6414], ["Ti", 0.4949, 0.9431, 0.7696], ["O", 0.9648, 0.2527, 0.6921], ["O", 0.3504, 0.6658, 0.6428], ["O", 0.8008, 0.84, 0.9162], ["O", 0.0919, 0.5321, 0.8699], ["O", 0.7037, 0.4385, 0.7454], ["Ti", 0.8324, 0.5193, 0.94], ["O", 0.2891, 0.3236, 0.684], ["Ti", 0.5581, 0.8335, 0.6722], ["O", 0.2148, 0.5557, 0.698], ["O", 0.8183, 0.6565, 0.9644], ["Ti", 0.244, 0.5847, 0.8463], ["O", 0.9086, 0.5211, 0.6931], ["O", 0.9909, 0.5188, 0.9635], ["O", 0.7843, 0.7444, 0.7369], ["O", 0.4579, 0.4945, 0.8038], ["Ti", 0.4985, 0.343, 0.9054], ["O", 0.8547, 0.8863, 0.8055], ["Ti", 0.513, 0.8661, 0.897], ["O", 0.3326, 0.1578, 0.6409], ["O", 0.588, 0.0173, 0.8091], ["O", 0.3088, 0.9725, 0.8506], ["Ti", 0.8421, 0.0011, 0.9352], ["O", 0.3628, 0.9895, 0.7862], ["Ti", 0.5414, 0.4572, 0.765], ["O", 0.5091, 0.3744, 0.867], ["O", 0.733, 0.9503, 0.6938], ["O", 0.6647, 0.8392, 0.6401], ["O", 0.333, 0.4827, 0.8558], ["O", 0.4452, 0.8907, 0.6937], ["Ti", 0.4245, 0.9066, 0.8372], ["O", 0.8672, 0.0436, 0.852], ["O", 0.1687, 0.3187, 0.964], ["O", 0.1968, 0.0146, 0.9144], ["O", 0.5757, 0.812, 0.7744], ["O", 0.0161, 0.0512, 0.6431], ["O", 0.499, 0.6579, 0.6873], ["O", 0.1802, 0.1437, 0.8636], ["O", 0.5189, 0.5394, 0.9642], ["Y", 0.1794, 0.6555, 0.9305], ["Ti", 0.864, 0.9025, 0.709], ["Ti", 0.5662, 0.2556, 0.7194], ["O", 0.6874, 0.338, 0.9649], ["O", 0.1724, 0.7903, 0.6946], ["O", 0.5146, 0.7079, 0.913], ["Y", 0.3461, 0.5984, 0.7775], ["O", 0.3667, 0.7551, 0.8685], ["Ti", 0.3216, 0.5201, 0.6728], ["O", 0.9105, 0.2129, 0.8064], ["O", 0.7878, 0.3451, 0.9147], ["O", 0.0438, 0.0534, 0.7023], ["O", 0.1608, 0.3547, 0.6422], ["O", 0.966, 0.6255, 0.9134], ["Ti", 0.7515, 0.826, 0.7713], ["Ti", 0.1653, 0.1876, 0.9371], ["O", 0.92, 0.4914, 0.8005], ["O", 0.679, 0.024, 0.9182], ["Ti", 0.9945, 0.3913, 0.784], ["Ti", 0.7498, 0.4916, 0.8044], ["O", 0.6631, 0.5188, 0.9178], ["Ti", 0.516, 0.5231, 0.8428], ["O", 0.1598, 0.4483, 0.811], ["O", 0.988, 0.5038, 0.6432], ["O", 0.5049, 0.0378, 0.9645], ["O", 0.3388, 0.7796, 0.7489], ["O", 0.9977, 0.0196, 0.9637], ["O", 0.883, 0.276, 0.7511], ["Ti", 0.3409, 0.9467, 0.6738], ["O", 0.9046, 0.7568, 0.6927], ["Y", 0.8688, 0.4848, 0.872], ["O", 0.9795, 0.8448, 0.861], ["Y", 0.1066, 0.2272, 0.8292], ["O", 0.475, 0.4729, 0.6417], ["O", 0.7522, 0.5546, 0.8405], ["O", 0.4335, 0.2484, 0.7509], ["O", 0.4786, 0.975, 0.642], ["O", 0.8132, 0.1578, 0.9636], ["O", 0.7211, 0.2377, 0.6992], ["Ti", 0.7975, 0.1415, 0.7256], ["O", 0.0117, 0.6679, 0.7431], ["O", 0.8367, 0.9958, 0.7455], ["O", 0.3123, 0.6519, 0.9639], ["O", 0.004, 0.1431, 0.9162], ["O", 0.453, 0.5253, 0.7458], ["Ti", 0.1782, 0.6655, 0.7266], ["O", 0.5012, 0.1734, 0.9183], ["Ti", 0.1649, 0.9823, 0.8725], ["Ti", 0.7539, 0.1211, 0.8346], ["O", 0.8618, 0.6738, 0.6406], ["O", 0.6007, 0.0821, 0.7436], ["O", 0.687, 0.8393, 0.9644], ["O", 0.4193, 0.1316, 0.6922], ["O", 0.583, 0.4012, 0.6969], ["Ti", 0.8271, 0.8568, 0.8453], ["O", 0.7746, 0.2788, 0.85], ["O", 0.7151, 0.6203, 0.784], ["O", 0.1932, 0.8422, 0.9628], ["O", 0.1673, 0.8363, 0.6424], ["O", 0.1335, 0.5101, 0.7556], ["Ti", 0.0956, 0.1925, 0.6735], ["O", 0.3287, 0.3192, 0.9165], ["O", 0.5685, 0.3251, 0.8009], ["O", 0.3306, 0.7344, 0.815], ["O", 0.633, 0.718, 0.8507], ["O", 0.23, 0.1742, 0.7996], ["O", 0.3075, 0.1457, 0.9644], ["Ti", 0.6768, 0.1829, 0.9368], ["Ti", 0.4698, 0.3181, 0.6639], ["Ti", 0.3326, 0.0091, 0.9387], ["O", 0.6376, 0.3322, 0.6427], ["Ti", 0.6377, 0.6778, 0.9358], ["O", 0.5884, 0.9875, 0.8632], ["Ti", 0.8481, 0.605, 0.7245], ["Ti", 0.8722, 0.3353, 0.6715], ["O", 0.3636, 0.874, 0.917], ["Ti", 0.9985, 0.6897, 0.6676], ["Ti", 0.3842, 0.1687, 0.7888]]}, "structure_after_r2scan": {"lattice_angstrom": [[9.228, 5.328, 0.0], [-9.228, 5.328, 0.0], [0.0, 0.0, 45.235]], "sites_fractional": [["Si", 0.9987, 0.4979, 0.6059], ["Si", 0.1675, 0.8334, 0.606], ["Si", 0.0014, 0.0058, 0.6067], ["Si", 0.1656, 0.3341, 0.6056], ["Si", 0.3347, 0.6631, 0.6064], ["Si", 0.3285, 0.1635, 0.6045], ["Si", 0.4967, 0.4947, 0.605], ["Si", 0.6658, 0.8335, 0.6055], ["Si", 0.495, 0.9963, 0.6049], ["Si", 0.6596, 0.3299, 0.6054], ["Si", 0.8382, 0.666, 0.6064], ["Si", 0.8309, 0.17, 0.6056], ["C", 0.1667, 0.6654, 0.5928], ["C", 0.3303, 0.9983, 0.5912], ["C", 0.1652, 0.1681, 0.5914], ["C", 0.3326, 0.4985, 0.5915], ["C", 0.4985, 0.831, 0.5918], ["C", 0.4962, 0.3304, 0.5907], ["C", 0.6677, 0.6649, 0.5935], ["C", 0.8327, 0.0019, 0.5928], ["C", 0.6629, 0.1646, 0.592], ["C", 0.8312, 0.4966, 0.5923], ["C", 0.0011, 0.8366, 0.5929], ["C", 0.9995, 0.3335, 0.5918], ["Si", 0.1668, 0.6663, 0.5506], ["Si", 0.3324, 0.9995, 0.5499], ["Si", 0.1664, 0.167, 0.55], ["Si", 0.333, 0.4995, 0.5501], ["Si", 0.4994, 0.8326, 0.5502], ["Si", 0.4991, 0.3327, 0.5497], ["Si", 0.667, 0.666, 0.5507], ["Si", 0.8334, 0.0006, 0.5506], ["Si", 0.6659, 0.1662, 0.5502], ["Si", 0.8328, 0.4991, 0.5504], ["Si", 0.0004, 0.8344, 0.5507], ["Si", 1.0, 0.3335, 0.5501], ["C", 0.1667, 0.5, 0.5364], ["C", 0.3333, 0.8333, 0.5364], ["C", 0.1667, 1.0, 0.5364], ["C", 0.3333, 0.3333, 0.5364], ["C", 0.5, 0.6667, 0.5364], ["C", 0.5, 0.1667, 0.5364], ["C", 0.6667, 0.5, 0.5364], ["C", 0.8333, 0.8333, 0.5364], ["C", 0.6667, 1.0, 0.5364], ["C", 0.8333, 0.3333, 0.5364], ["C", 0.0, 0.6667, 0.5364], ["C", 0.0, 0.1667, 0.5364], ["Si", 0.1667, 0.5, 0.4945], ["Si", 0.3333, 0.8333, 0.4945], ["Si", 0.1667, 1.0, 0.4945], ["Si", 0.3333, 0.3333, 0.4945], ["Si", 0.5, 0.6667, 0.4945], ["Si", 0.5, 0.1667, 0.4945], ["Si", 0.6667, 0.5, 0.4945], ["Si", 0.8333, 0.8333, 0.4945], ["Si", 0.6667, 1.0, 0.4945], ["Si", 0.8333, 0.3333, 0.4945], ["Si", 0.0, 0.6667, 0.4945], ["Si", 0.0, 0.1667, 0.4945], ["C", 0.1667, 0.6667, 0.4806], ["C", 0.3333, 0.0, 0.4806], ["C", 0.1667, 0.1667, 0.4806], ["C", 0.3333, 0.5, 0.4806], ["C", 0.5, 0.8333, 0.4806], ["C", 0.5, 0.3333, 0.4806], ["C", 0.6667, 0.6667, 0.4806], ["C", 0.8333, 0.0, 0.4806], ["C", 0.6667, 0.1667, 0.4806], ["C", 0.8333, 0.5, 0.4806], ["C", 0.0, 0.8333, 0.4806], ["C", 0.0, 0.3333, 0.4806], ["Si", 0.1667, 0.6667, 0.4388], ["Si", 0.3333, 0.0, 0.4388], ["Si", 0.1667, 0.1667, 0.4388], ["Si", 0.3333, 0.5, 0.4388], ["Si", 0.5, 0.8333, 0.4388], ["Si", 0.5, 0.3333, 0.4388], ["Si", 0.6667, 0.6667, 0.4388], ["Si", 0.8333, 0.0, 0.4388], ["Si", 0.6667, 0.1667, 0.4388], ["Si", 0.8333, 0.5, 0.4388], ["Si", 0.0, 0.8333, 0.4388], ["Si", 0.0, 0.3333, 0.4388], ["C", 1.0, 0.5, 0.425], ["C", 0.1667, 0.8333, 0.425], ["C", 0.0, 0.0, 0.425], ["C", 0.1667, 0.3333, 0.425], ["C", 0.3333, 0.6667, 0.425], ["C", 0.3333, 0.1667, 0.425], ["C", 0.5, 0.5, 0.425], ["C", 0.6667, 0.8333, 0.425], ["C", 0.5, 1.0, 0.425], ["C", 0.6667, 0.3333, 0.425], ["C", 0.8333, 0.6667, 0.425], ["C", 0.8333, 0.1667, 0.425], ["Si", 1.0, 0.5, 0.3832], ["Si", 0.1667, 0.8333, 0.3832], ["Si", 0.0, 0.0, 0.3832], ["Si", 0.1667, 0.3333, 0.3832], ["Si", 0.3333, 0.6667, 0.3832], ["Si", 0.3333, 0.1667, 0.3832], ["Si", 0.5, 0.5, 0.3832], ["Si", 0.6667, 0.8333, 0.3832], ["Si", 0.5, 1.0, 0.3832], ["Si", 0.6667, 0.3333, 0.3832], ["Si", 0.8333, 0.6667, 0.3832], ["Si", 0.8333, 0.1667, 0.3832], ["C", 0.1667, 0.6667, 0.3692], ["C", 0.3333, 0.0, 0.3692], ["C", 0.1667, 0.1667, 0.3692], ["C", 0.3333, 0.5, 0.3692], ["C", 0.5, 0.8333, 0.3692], ["C", 0.5, 0.3333, 0.3692], ["C", 0.6667, 0.6667, 0.3692], ["C", 0.8333, 0.0, 0.3692], ["C", 0.6667, 0.1667, 0.3692], ["C", 0.8333, 0.5, 0.3692], ["C", 0.0, 0.8333, 0.3692], ["C", 0.0, 0.3333, 0.3692], ["H", 0.1667, 0.6667, 0.3456], ["H", 0.3333, 0.0, 0.3456], ["H", 0.1667, 0.1667, 0.3456], ["H", 0.3333, 0.5, 0.3456], ["H", 0.5, 0.8333, 0.3456], ["H", 0.5, 0.3333, 0.3456], ["H", 0.6667, 0.6667, 0.3456], ["H", 0.8333, 0.0, 0.3456], ["H", 0.6667, 0.1667, 0.3456], ["H", 0.8333, 0.5, 0.3456], ["H", 0.0, 0.8333, 0.3456], ["H", 0.0, 0.3333, 0.3456], ["Si", 0.0002, 0.5023, 0.0002], ["Si", 0.1712, 0.833, 0.9995], ["Si", 0.0009, 0.0022, 1.0], ["Si", 0.1693, 0.3327, 0.9998], ["Si", 0.3323, 0.6639, 0.9995], ["Si", 0.3305, 0.1638, 0.0006], ["Si", 0.5026, 0.5057, 0.9996], ["Si", 0.6702, 0.834, 0.0005], ["Si", 0.5021, 0.0038, 0.0007], ["Si", 0.6696, 0.3336, 0.001], ["Si", 0.832, 0.6658, 0.0006], ["Si", 0.8324, 0.1657, 0.0003], ["C", 0.1672, 0.6666, 0.0141], ["C", 0.3341, 0.9999, 0.0144], ["C", 0.1668, 0.1664, 0.0145], ["C", 0.3341, 0.4993, 0.0139], ["C", 0.5012, 0.8341, 0.0127], ["C", 0.5001, 0.334, 0.0123], ["C", 0.6686, 0.6683, 0.0148], ["C", 0.8348, 0.0012, 0.0142], ["C", 0.6683, 0.1675, 0.0148], ["C", 0.8341, 0.501, 0.0146], ["C", 0.0022, 0.834, 0.0123], ["C", 0.0011, 0.3342, 0.0126], ["Si", 0.1666, 0.6666, 0.0556], ["Si", 0.3332, 0.9996, 0.0558], ["Si", 0.1666, 0.1666, 0.0558], ["Si", 0.3333, 0.4996, 0.0554], ["Si", 0.5001, 0.8333, 0.0551], ["Si", 0.4997, 0.3335, 0.0551], ["Si", 0.6668, 0.6669, 0.0559], ["Si", 0.8336, 0.0002, 0.0557], ["Si", 0.667, 0.1667, 0.0561], ["Si", 0.8335, 0.5002, 0.0559], ["Si", 0.0005, 0.8334, 0.0551], ["Si", 0.0003, 0.3335, 0.0552], ["C", 0.1667, 0.5, 0.0695], ["C", 0.3333, 0.8333, 0.0695], ["C", 0.1667, 1.0, 0.0695], ["C", 0.3333, 0.3333, 0.0695], ["C", 0.5, 0.6667, 0.0695], ["C", 0.5, 0.1667, 0.0695], ["C", 0.6667, 0.5, 0.0695], ["C", 0.8333, 0.8333, 0.0695], ["C", 0.6667, 1.0, 0.0695], ["C", 0.8333, 0.3333, 0.0695], ["C", 0.0, 0.6667, 0.0695], ["C", 0.0, 0.1667, 0.0695], ["Si", 0.1667, 0.5, 0.1113], ["Si", 0.3333, 0.8333, 0.1113], ["Si", 0.1667, 1.0, 0.1113], ["Si", 0.3333, 0.3333, 0.1113], ["Si", 0.5, 0.6667, 0.1113], ["Si", 0.5, 0.1667, 0.1113], ["Si", 0.6667, 0.5, 0.1113], ["Si", 0.8333, 0.8333, 0.1113], ["Si", 0.6667, 1.0, 0.1113], ["Si", 0.8333, 0.3333, 0.1113], ["Si", 0.0, 0.6667, 0.1113], ["Si", 0.0, 0.1667, 0.1113], ["C", 0.1667, 0.6667, 0.1253], ["C", 0.3333, 0.0, 0.1253], ["C", 0.1667, 0.1667, 0.1253], ["C", 0.3333, 0.5, 0.1253], ["C", 0.5, 0.8333, 0.1253], ["C", 0.5, 0.3333, 0.1253], ["C", 0.6667, 0.6667, 0.1253], ["C", 0.8333, 0.0, 0.1253], ["C", 0.6667, 0.1667, 0.1253], ["C", 0.8333, 0.5, 0.1253], ["C", 0.0, 0.8333, 0.1253], ["C", 0.0, 0.3333, 0.1253], ["Si", 0.1667, 0.6667, 0.167], ["Si", 0.3333, 0.0, 0.167], ["Si", 0.1667, 0.1667, 0.167], ["Si", 0.3333, 0.5, 0.167], ["Si", 0.5, 0.8333, 0.167], ["Si", 0.5, 0.3333, 0.167], ["Si", 0.6667, 0.6667, 0.167], ["Si", 0.8333, 0.0, 0.167], ["Si", 0.6667, 0.1667, 0.167], ["Si", 0.8333, 0.5, 0.167], ["Si", 0.0, 0.8333, 0.167], ["Si", 0.0, 0.3333, 0.167], ["C", 1.0, 0.5, 0.1808], ["C", 0.1667, 0.8333, 0.1808], ["C", 0.0, 0.0, 0.1808], ["C", 0.1667, 0.3333, 0.1808], ["C", 0.3333, 0.6667, 0.1808], ["C", 0.3333, 0.1667, 0.1808], ["C", 0.5, 0.5, 0.1808], ["C", 0.6667, 0.8333, 0.1808], ["C", 0.5, 1.0, 0.1808], ["C", 0.6667, 0.3333, 0.1808], ["C", 0.8333, 0.6667, 0.1808], ["C", 0.8333, 0.1667, 0.1808], ["Si", 1.0, 0.5, 0.2226], ["Si", 0.1667, 0.8333, 0.2226], ["Si", 0.0, 0.0, 0.2226], ["Si", 0.1667, 0.3333, 0.2226], ["Si", 0.3333, 0.6667, 0.2226], ["Si", 0.3333, 0.1667, 0.2226], ["Si", 0.5, 0.5, 0.2226], ["Si", 0.6667, 0.8333, 0.2226], ["Si", 0.5, 1.0, 0.2226], ["Si", 0.6667, 0.3333, 0.2226], ["Si", 0.8333, 0.6667, 0.2226], ["Si", 0.8333, 0.1667, 0.2226], ["C", 0.1667, 0.6667, 0.2366], ["C", 0.3333, 0.0, 0.2366], ["C", 0.1667, 0.1667, 0.2366], ["C", 0.3333, 0.5, 0.2366], ["C", 0.5, 0.8333, 0.2366], ["C", 0.5, 0.3333, 0.2366], ["C", 0.6667, 0.6667, 0.2366], ["C", 0.8333, 0.0, 0.2366], ["C", 0.6667, 0.1667, 0.2366], ["C", 0.8333, 0.5, 0.2366], ["C", 0.0, 0.8333, 0.2366], ["C", 0.0, 0.3333, 0.2366], ["H", 0.1667, 0.6667, 0.2602], ["H", 0.3333, 0.0, 0.2602], ["H", 0.1667, 0.1667, 0.2602], ["H", 0.3333, 0.5, 0.2602], ["H", 0.5, 0.8333, 0.2602], ["H", 0.5, 0.3333, 0.2602], ["H", 0.6667, 0.6667, 0.2602], ["H", 0.8333, 0.0, 0.2602], ["H", 0.6667, 0.1667, 0.2602], ["H", 0.8333, 0.5, 0.2602], ["H", 0.0, 0.8333, 0.2602], ["H", 0.0, 0.3333, 0.2602], ["O", 0.8347, 0.1987, 0.6415], ["Ti", 0.5287, 0.9089, 0.7688], ["O", 0.9864, 0.2268, 0.6915], ["O", 0.3429, 0.6478, 0.6425], ["O", 0.8055, 0.8341, 0.9161], ["O", 0.1201, 0.51, 0.873], ["O", 0.7313, 0.4123, 0.7412], ["Ti", 0.8353, 0.5134, 0.9401], ["O", 0.3072, 0.3179, 0.6837], ["Ti", 0.6006, 0.8154, 0.6786], ["O", 0.2195, 0.5244, 0.6977], ["O", 0.8196, 0.6514, 0.9641], ["Ti", 0.2687, 0.559, 0.8471], ["O", 0.9279, 0.5027, 0.6935], ["O", 0.9935, 0.5152, 0.9637], ["O", 0.8534, 0.7454, 0.745], ["O", 0.4931, 0.471, 0.8078], ["Ti", 0.5044, 0.3332, 0.9069], ["O", 0.9113, 0.8929, 0.8083], ["Ti", 0.515, 0.8589, 0.8966], ["O", 0.3197, 0.1586, 0.6409], ["O", 0.6158, 0.9884, 0.8086], ["O", 0.3252, 0.9578, 0.8473], ["Ti", 0.8465, 0.9951, 0.9352], ["O", 0.3909, 0.949, 0.7864], ["Ti", 0.5908, 0.4261, 0.7676], ["O", 0.5202, 0.3463, 0.8683], ["O", 0.7744, 0.9243, 0.6993], ["O", 0.6657, 0.8384, 0.6413], ["O", 0.3841, 0.4971, 0.8603], ["O", 0.4812, 0.8783, 0.6911], ["Ti", 0.4378, 0.8847, 0.8349], ["O", 0.8801, 0.0321, 0.8527], ["O", 0.1724, 0.3175, 0.9637], ["O", 0.2076, 0.0146, 0.9134], ["O", 0.6193, 0.79, 0.7755], ["O", 0.0149, 0.0352, 0.6426], ["O", 0.5093, 0.6296, 0.6884], ["O", 0.1969, 0.1314, 0.8592], ["O", 0.5189, 0.5352, 0.9641], ["Y", 0.1852, 0.6424, 0.9306], ["Ti", 0.9181, 0.8921, 0.7131], ["Ti", 0.5856, 0.2368, 0.7157], ["O", 0.6902, 0.3345, 0.9648], ["O", 0.1962, 0.7632, 0.6943], ["O", 0.5189, 0.7042, 0.9131], ["Y", 0.3869, 0.5678, 0.7787], ["O", 0.3768, 0.7457, 0.8674], ["Ti", 0.3339, 0.5072, 0.6703], ["O", 0.919, 0.1898, 0.8049], ["O", 0.7917, 0.3347, 0.9153], ["O", 0.0865, 0.0396, 0.7013], ["O", 0.1652, 0.3399, 0.6422], ["O", 0.9725, 0.6134, 0.913], ["Ti", 0.809, 0.8398, 0.7734], ["Ti", 0.1706, 0.1856, 0.9372], ["O", 0.9594, 0.4773, 0.8029], ["O", 0.681, 0.0175, 0.9183], ["Ti", 0.0303, 0.3787, 0.7849], ["Ti", 0.7717, 0.432, 0.8129], ["O", 0.6655, 0.5135, 0.9184], ["Ti", 0.5508, 0.5083, 0.8452], ["O", 0.1865, 0.4081, 0.8126], ["O", 0.9994, 0.4983, 0.643], ["O", 0.5059, 0.0305, 0.9647], ["O", 0.3832, 0.7506, 0.7469], ["O", 0.0011, 0.0166, 0.9636], ["O", 0.9168, 0.2696, 0.7506], ["Ti", 0.3584, 0.9243, 0.6733], ["O", 0.9262, 0.7357, 0.6957], ["Y", 0.8971, 0.4582, 0.8749], ["O", 0.0075, 0.8349, 0.8635], ["Y", 0.1013, 0.1617, 0.8208], ["O", 0.479, 0.4691, 0.6413], ["O", 0.773, 0.5249, 0.8455], ["O", 0.467, 0.2142, 0.7496], ["O", 0.4735, 0.9847, 0.6404], ["O", 0.8147, 0.1517, 0.9639], ["O", 0.7474, 0.2191, 0.6992], ["Ti", 0.8309, 0.13, 0.7263], ["O", 0.0489, 0.638, 0.7445], ["O", 0.8913, 0.999, 0.749], ["O", 0.3191, 0.6515, 0.9643], ["O", 0.0076, 0.1377, 0.9161], ["O", 0.5054, 0.5026, 0.7493], ["Ti", 0.2114, 0.6417, 0.7266], ["O", 0.5048, 0.164, 0.9192], ["Ti", 0.1928, 0.9784, 0.8717], ["Ti", 0.7676, 0.1043, 0.8339], ["O", 0.8729, 0.6663, 0.6417], ["O", 0.6386, 0.0477, 0.7434], ["O", 0.6911, 0.8355, 0.9643], ["O", 0.4327, 0.108, 0.6906], ["O", 0.5889, 0.3805, 0.6959], ["Ti", 0.8568, 0.8498, 0.8482], ["O", 0.7834, 0.2751, 0.8433], ["O", 0.7555, 0.5599, 0.7881], ["O", 0.1947, 0.8377, 0.9629], ["O", 0.1722, 0.8267, 0.6429], ["O", 0.1754, 0.4898, 0.7575], ["Ti", 0.1207, 0.1746, 0.6713], ["O", 0.3323, 0.3133, 0.916], ["O", 0.5838, 0.281, 0.8009], ["O", 0.3591, 0.7028, 0.8147], ["O", 0.6715, 0.7099, 0.8503], ["O", 0.2505, 0.1349, 0.7936], ["O", 0.3082, 0.1407, 0.9642], ["Ti", 0.6772, 0.1718, 0.938], ["Ti", 0.4753, 0.3101, 0.6627], ["Ti", 0.3322, 0.999, 0.9392], ["O", 0.6328, 0.3232, 0.6412], ["Ti", 0.6413, 0.672, 0.9363], ["O", 0.5985, 0.9787, 0.8624], ["Ti", 0.8846, 0.5872, 0.727], ["Ti", 0.903, 0.3227, 0.6725], ["O", 0.3613, 0.865, 0.9159], ["Ti", 0.0128, 0.6707, 0.6665], ["Ti", 0.4071, 0.1277, 0.7863]]}, "definitions": "The barrier for holes is the channel's valence edge less the insulator's, and that for electrons is the insulator's conduction edge less the channel's. By our own rule, the glass's valence edge passes over one filled level for every 20 anions, which in oxides usually puts it 0.2 to 0.7 eV under the highest, and with nitrogen can put it further. Its conduction edge passes over up to as many empty levels that are spread over fewer than ten atoms.", "run_times": ["r²SCAN and HSE06 on the channel's crystal (8 atoms): 8 s on 16 vCPUs (Intel Xeon).", "melt, quench and vibrations of the glass with PET-MAD, 6 runs (106 atoms): 1,101 to 1,842 s each on 4 vCPUs (AMD EPYC, Intel Xeon).", "r²SCAN relaxation of the glass in the DFT code, 6 runs (106 atoms): 194 to 820 s each on 16 vCPUs (Intel Xeon).", "levels of the glass in the DFT code, once with HSE06 and twice with dielectric-dependent PBE0, 6 runs (106 atoms): 251 to 844 s each on 16 vCPUs (AMD EPYC, Intel Xeon).", "melt and quench of the insulator on the channel with PET-MAD, 10 runs (286 atoms): 835 to 1,881 s each on 16 vCPUs (AMD EPYC, Intel Xeon).", "r²SCAN relaxation of the stack in the DFT code, 10 runs (382 atoms): 216 to 406 s each on 16 vCPUs (AMD EPYC, Intel Xeon)."]}